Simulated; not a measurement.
{"formula": "C9H18Cu2N7", "space_group": "P-1", "property": "refractive index and optical absorption", "method": {"name": "r²SCAN+rVV10 by independent particles, moved to HSE06's gap, without excitons, local fields, phonons or spin–orbit coupling", "program": "dft", "known_error": "We have no test on magnets, and in our tests on 54 other crystals with direct gaps over 1.2 eV, it missed the refractive index measured below the gap by 3% on average."}, "notes": ["The onsets share the error of HSE06's gap. In our tests on 44 magnetic insulators of 3d metals, HSE06 missed the measured gap, mostly an edge of absorption, by 0.7 eV on average, and was usually too wide.", "Coordinates of k are in the reciprocal axes of the conventional cell.", "The remaining notes are on the crystal's structure and ground state.", "Without a U, the gap in r²SCAN+rVV10 of a compound with moments on an open d shell can be several times too narrow.", "r²SCAN+rVV10 can choose the wrong magnetic order, or give one to a crystal that really has none."], "caution": "Some of these results are doubtful; see the notes after them.", "values": {"refractive_index_at_long_wavelengths": 1.65, "electronic_permittivity": 2.73, "refractive_index_at_589_nm": 1.68, "refractive_index_at_589_nm_by_polarisation": {"at 48° from a": 1.62, "at 38° from c": 1.69, "at 45° from b": 1.71}, "birefringence_at_long_wavelengths": 0.086, "birefringence_at_589_nm": 0.09, "abbe_number": 38, "onset_of_direct_absorption_at_1_per_μm_eV": 3.62, "onset_above_band_gap_eV": 0.06, "onset_of_direct_absorption_at_10_per_μm_eV": 5.73, "direct_absorption_at_589_nm_per_μm": 0, "efficiency_of_an_ideal_solar_cell_0.5_μm_thick_by_direct_absorption_percent": 0.6}, "structure": {"cell": {"a": 7.165, "b": 8.613, "c": 11.399, "alpha": 78, "beta": 72.52, "gamma": 82.06}, "sites": [["Cu", "2i", 0.1021, 0.2358, 0.2947], ["Cu", "2i", 0.4029, 0.0938, 0.6623], ["C", "2i", 0.0648, 0.5381, 0.1562], ["C", "2i", 0.1561, 0.4923, 0.6287], ["C", "2i", 0.2526, 0.0392, 0.1051], ["C", "2i", 0.251, 0.2119, 0.0409], ["C", "2i", 0.2685, 0.4794, 0.0856], ["C", "2i", 0.2874, 0.6154, 0.6289], ["C", "2i", 0.3072, 0.1373, 0.5194], ["C", "2i", 0.3213, 0.9224, 0.795], ["C", "2i", 0.4339, 0.7621, 0.3193], ["N", "2i", 0.0419, 0.4747, 0.2896], ["N", "2i", 0.1149, 0.0291, 0.2322], ["N", "2i", 0.1846, 0.7733, 0.6014], ["N", "2i", 0.2453, 0.1664, 0.4328], ["N", "2i", 0.2745, 0.8129, 0.8742], ["N", "2i", 0.2968, 0.305, 0.1223], ["N", "2i", 0.3271, 0.6771, 0.3103], ["H", "2i", 0.0233, 0.9815, 0.771], ["H", "2i", 0.0483, 0.5062, 0.872], ["H", "2i", 0.047, 0.6687, 0.1384], ["H", "2i", 0.1042, 0.254, 0.0314], ["H", "2i", 0.1429, 0.5256, 0.3141], ["H", "2i", 0.1445, 0.5007, 0.5341], ["H", "2i", 0.1542, 0.9296, 0.2881], ["H", "2i", 0.2157, 0.9639, 0.0505], ["H", "2i", 0.2167, 0.3714, 0.6575], ["H", "2i", 0.1922, 0.7981, 0.5088], ["H", "2i", 0.2546, 0.8593, 0.6166], ["H", "2i", 0.2924, 0.5158, -0.0152], ["H", "2i", 0.3125, 0.6045, 0.7202], ["H", "2i", 0.3561, 0.2268, 0.9476], ["H", "2i", 0.3986, 0.9973, 0.1157], ["H", "2i", 0.3753, 0.5333, 0.1124], ["H", "2i", 0.4305, 0.6025, 0.5607], ["H", "2i", 0.4381, 0.2725, 0.1255]], "relaxed_in": "r²SCAN+rVV10", "starting_structure": "a measured one from the Crystallography Open Database"}, "ground_state": {"method": "r²SCAN+rVV10", "program": "dft", "energy_above_hull_meV_per_atom": 182, "magnetic_order": "ferromagnetic", "kind_of_order_is_decided_in_this_method": false}, "notes_on_the_results": {"notes": ["Every transition is moved up by 1.84 eV, which makes the least direct gap 3.60 eV, as in HSE06. The band gap in HSE06 is 3.56 eV, and without a phonon or the flip of a spin nothing is absorbed between the two.", "The transition across r²SCAN+rVV10's least direct gap, at a point near k = (0.23, 0.4, 0.5), is forbidden or nearly so: its Kane energy 2|p|²/m is under 0.01 eV. The first transition at that point whose mean Kane energy is 1 eV or more lies 2.48 eV higher.", "Some polarisation reaches 1 per μm at 3.60 eV, but from 3.86 to 4.27 eV none does, and only at 5.47 eV do they all. The first polarisation lies at 37° from c and the last at 19° from c, 47° apart. In between, the strongest absorption falls back to 0.00 per μm, at 5.16 eV.", "Up to 11 eV, the mean ε₂, smoothed by 0.1 eV, has 5 peaks, of which the lowest in energy and the most prominent are 0.31 at 4.6 eV, 1.9 at 6.7 eV, 2.7 at 7.1 eV and 1.4 at 8.5 eV.", "The shift exceeds the gap that it corrects, so the strength of the absorption near the edge is uncertain. Where that absorption is strong, the index is uncertain too, even at long wavelengths. In a magnet one shift for all transitions is crude, and those within an ion's own shell, which colour many such crystals, are missing.", "A weaker band lies below the main absorption, and the onset at 1 per μm may be either's.", "The remaining notes are on the crystal's structure and ground state.", "Its volume ends 6% smaller than in the measured structure from which it began. The calculation leaves out thermal and zero-point expansion.", "The magnetic order is undecided, since the lowest states are too close to rank with confidence.", "The gap depends on the order: in r²SCAN+rVV10 and on the same k-points, another state, with opposed spins and no net moment, has a gap that is 0.06 eV wider."]}, "run_times": {"this_property": ["HSE06 single point with band energies (72 atoms, 12 k-points, bands at 8 k-points, spin-polarised): 2.6 min on 32 vCPUs (Intel Xeon).", "r²SCAN+rVV10 single point with independent-particle optics (72 atoms, 72 k-points, 36-point k-mesh for the optics, 293 bands, k·p interpolation between the k-points, spin-polarised): 3.9 min on 16 vCPUs (Intel Xeon).", "r²SCAN+rVV10 single point with independent-particle optics (72 atoms, 72 k-points, 1 k-point for the optics, 92 empty bands, spin-polarised): 2.8 min on 16 vCPUs (Intel Xeon).", "Together these used 3.2 vCPU-hours."]}}